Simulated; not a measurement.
{"formula": "V2NiGa", "space_group": "Immm", "property": "electric field gradients and quadrupole couplings", "method": {"name": "r²SCAN", "program": "our DFT code", "known_error": "In our tests on 74 crystals, none a known magnet or with a U, 83 quadrupole couplings lay typically 10% from the measured ones, but small ones can be far off, and in four salts with nearly degenerate d orbitals Fe's Mössbauer splittings were mostly 1.6 to 3 times too large."}, "notes": ["The gradients are for atoms at rest. Vzz is the tensor's principal value of largest size. A coupling is the size of eQVzz/h, for the isotope's tabulated quadrupole moment Q (Stone, IAEA, INDC(NDS)-0833, 2021).", "The gradient at Ni is less sure than the known error says. In our repeats of gradients over 0.3 × 10²¹ V/m² that passed our other checks, our DFT code's and VASP's sizes differed by over a quarter at 17 of 48 sites of Ni and 12 of 44 of Ir, against 4% of all others.", "The gradients are those of the magnetic state, whose order, uneven filling of the orbitals or slight distortion can give a site a gradient or an asymmetry that the structure's symmetry forbids. Where it makes a site's atoms differ, the largest is given. An NQR line leaves out the hyperfine field of that order, which would split it.", "The remaining notes are on the crystal's structure and ground state.", "r²SCAN can give a metal moments that are too large, or that the real one lacks, and can choose the wrong order."], "caution": "Some of these results are doubtful; see the notes after them.", "values": {"sites": {"V": {"Vzz_1e21_V_per_m2": -1.31, "asymmetry": 0.22, "isotope": "51V", "quadrupole_coupling_size_MHz": 1.64, "highest_NQR_line_MHz": 0.351}, "Ni": {"Vzz_1e21_V_per_m2": -3.71, "asymmetry": 0.81, "isotope": "61Ni", "quadrupole_coupling_size_MHz": 14.5, "highest_NQR_line_MHz": 8.01}, "Ga": {"Vzz_1e21_V_per_m2": -5.57, "asymmetry": 0.7, "Vzz_axis": "along c", "isotope": "69Ga", "quadrupole_coupling_size_MHz": 23.0, "highest_NQR_line_MHz": 12.4}}}, "structure": {"cell": {"a": 3.273, "b": 3.802, "c": 8.237}, "sites": [["V", "4i", 0, 0, 0.2457], ["Ni", "2b", 0, 0.5, 0.5], ["Ga", "2d", 0.5, 0, 0.5]], "relaxed_in": "r²SCAN", "starting_structure": "a calculated one from the Alexandria database"}, "ground_state": {"method": "r²SCAN", "program": "our DFT code", "energy_above_hull_meV_per_atom": 1, "magnetic_order": "antiferromagnetic"}, "notes_on_the_results": {"notes": ["By Löwdin's projections, Ga's p orbital along the axis of Vzz holds 1.04 electrons, and the two across it 0.88 each on average. These counts move charge from anions to cations, so they compare only between sites with like neighbours, and to about 0.03 electron. In our tests an imbalance of under 0.2 electron followed the gradient poorly.", "At V and Ni, a coarser mesh of k-points may change the gradient by up to a quarter, or by 0.04 × 10²¹ V/m² where it is small.", "Where the asymmetry is near 1, Vzz's sign and axis say little."]}, "run_times": {"this_property": ["Our DFT code, r²SCAN single point with electric field gradients, 2 runs (8 atoms, spin-polarised): 29 s (1,800 k-points) and 96 s (3,780 k-points) on 16 vCPUs (AMD EPYC).", "Our DFT code, r²SCAN single point (8 atoms, 880 k-points, spin-polarised): 32 s on 16 vCPUs (AMD EPYC).", "Together these used 42 vCPU-minutes."]}}